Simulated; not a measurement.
{"formula": "CoNi2Zn4", "space_group": "I4/mmm", "property": "altermagnetism and spin splitting", "method": {"name": "r²SCAN", "program": "dft", "known_error": "Its classing of a given order agreed with a second analysis for all 137 antiferromagnets in our tests, so it is as sure as the calculated order and structure."}, "notes": ["In the calculated order, spins are opposed in half of the Co–Co pairs at 4.89 Å and in all at 5.61 Å. The real crystal's pattern can be another.", "The remaining notes are on the crystal's structure and ground state.", "r²SCAN puts the magnetic metals Cr, Fe and Co too low in energy beside many of their compounds, so one that has been made can seem unstable, most of all where that element is among its competing phases."], "caution": "The crystal's structure or ground state is in some doubt; see the notes after the results.", "structure": {"cell": {"a": 5.606, "c": 5.725}, "sites": [["Co", "2a", 0, 0, 0], ["Ni", "4c", 0, 0.5, 0], ["Zn", "8f", 0.25, 0.25, 0.25]], "relaxed_in": "r²SCAN", "starting_structure": "a calculated one from the Alexandria database"}, "values": {"is_altermagnet": false, "largest_spin_moment_within_a_sphere_μB": 0.96}, "ground_state": {"method": "r²SCAN", "program": "dft", "energy_above_hull_meV_per_atom": 93, "magnetic_order": "antiferromagnetic"}, "notes_on_the_results": {"notes": ["It isn't an altermagnet, since a translation takes one spin's atoms to the other's, which makes the two spins' bands the same at every k-point. None of the orders that were searched is one.", "The remaining notes are on the crystal's structure and ground state.", "Only some starts reach its moments, and DFT often gives such a metal moments that the real one lacks, so this one's may not be real."]}}